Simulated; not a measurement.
{"formula": "YCu4Ag", "space_group": "F-43m", "property": "relaxed structure and formation energy", "method": {"name": "r²SCAN", "program": "dft", "known_error": "On alloys and other crystals with few anions or none in our tests, it missed measured formation enthalpies by 0.05 eV per atom and volumes by 1.5% on average. Its competing phases and elements may have used one too. Put on one zero, their energies agreed within 0.13 meV per atom in nine of ten, but about one magnetic run in fifty ended in another state."}, "notes": ["A learned potential took the relaxation's first steps, and DFT finished it. No distortion of lower symmetry was looked for, except any that an order of spins or orbitals brings, so the crystal may be unstable against one.", "The hull is built from a list of measured and predicted phases of these elements, in the same method. Most of those were relaxed by a learned potential and then loosely by DFT, which in a few left the potential's cell as it was.", "In our tests the cohesive energies of 22 transition metals missed by 0.4 eV per atom on average, and a compound carries its elements' errors in proportion.", "The states at the Fermi level are averaged over about 0.1 eV.", "The formation energy is relative to hcp Y (ferromagnetic in r²SCAN, unlike the real metal; the moments lower it by about 40 meV per atom), fcc Cu and fcc Ag.", "Our list of phases has no other structure of this formula, so none was compared."], "structure": {"cell": {"a": 7.089}, "sites": [["Y", "4a", 0, 0, 0], ["Cu", "16e", 0.6238, 0.6238, 0.6238], ["Ag", "4c", 0.25, 0.25, 0.25]], "relaxed_in": "r²SCAN", "before_relaxation": {"source": "a calculated one from the Open Quantum Materials Database", "space_group": "F-43m", "cell": {"a": 7.141}, "sites": [["Y", "4a", 0, 0, 0], ["Cu", "16e", 0.624, 0.624, 0.624], ["Ag", "4c", 0.25, 0.25, 0.25]]}}, "values": {"formation_energy_eV_per_atom": -0.223, "energy_above_hull_meV_per_atom": 0, "cohesive_energy_eV_per_atom": 3.98, "band_gap_eV": 0.0, "states_at_fermi_level_per_eV_per_atom": 0.59, "unenhanced_sommerfeld_coefficient_mJ_per_K2_per_mol_of_atoms": 1.39, "density_g_per_cm3": 8.41, "volume_Å3_per_atom": 14.84, "magnetic_order": "none", "dimensions_of_bonding": 3, "is_polar": false, "nearest_neighbours_Å": {"Cu–Cu": 2.48, "Cu–Ag": 2.94, "Y–Cu": 2.94}, "neighbours": {"Y": "12 Cu at 2.94 Å and 4 Ag at 3.07 Å", "Cu": "6 Cu (3 at 2.48 and 3 at 2.53 Å), 3 Ag at 2.94 Å and 3 Y at 2.94 Å [icosahedron]", "Ag": "12 Cu at 2.94 Å and 4 Y at 3.07 Å"}, "lowest_mixture_of_other_formulas": [{"formula": "YCu5", "space_group": "P6/mmm", "share_of_atoms": 0.8, "formation_energy_eV_per_atom": -0.194, "structure_is_from": "the Materials Project"}, {"formula": "Y14Ag51", "space_group": "P-6", "share_of_atoms": 0.155, "formation_energy_eV_per_atom": -0.239, "structure_is_from": "the Materials Project"}, {"formula": "Ag", "share_of_atoms": 0.045}], "energy_above_that_mixture_meV_per_atom": -31}, "notes_on_the_results": {"notes": ["The relaxed crystal is itself among the listed phases, one built by analogy with a form of TbCu₄Ag.", "No lower state came from starting with parallel spins. The first, coarse run had moments, which died in the relaxation."]}, "run_times": {"relaxation_and_ground_state": ["The learned potential PET-MAD, first guess at the structure, which DFT may not use (6 atoms): 14 s on 4 vCPUs (Intel Xeon).", "r²SCAN single point, 5 runs (6 atoms): from 6 s (7×7×7 k-mesh, light settings) to 11 s (7×7×7 k-mesh, spin-polarised, light settings) on 4 vCPUs (AMD EPYC), summing to 46 s.", "r²SCAN relaxation, 2 runs (6 atoms, 432 k-points, spin-polarised, 3 steps): 11 to 15 s each on 4 vCPUs (AMD EPYC).", "r²SCAN single point with band energies (6 atoms, 8×8×8 k-mesh, bands at 96 k-points): 12 s on 4 vCPUs (AMD EPYC).", "Together these used 6.5 vCPU-minutes."]}}